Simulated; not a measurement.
{"formula": "W6Co6C", "space_group": "Fd-3m", "property": "orbital make-up of the electronic states", "method": {"name": "r²SCAN, with Löwdin's projections of the states", "program": "our DFT code", "known_error": "In our tests on 61 crystals, our DFT code and VASP agreed within 0.05 eV on a centre and 1 point on a share nine times in ten, but another choice of orbitals often changes a share by 10 to 60% of itself, and typically moves a centre by 0.1 eV, or by 0.3 for an early metal's d and 0.7 for a metal's p."}, "notes": ["Our DFT code projects the states on free atoms' orbitals, made orthogonal by Löwdin's method, and our own script averages over energy, so counts and shares are approximate.", "A shell's centre is the mean energy of the middle 80% of its filled states, over all its element's atoms, and its marks are the means around their 10% and 90% points. Its count includes its share of the bonds, so a formally empty shell has one too.", "Energies are from the Fermi level, and states are counted down to −12 eV, or −17 for W 5d and C 2p. A shell may have gaps between its marks, so its centre is a mean and needn't be a level. Weight in a distant band can pull a mark far out, and the centre too.", "Densities of states are of both spins, and are converged to about 5%, except beside narrow peaks and in dips. Those at the Fermi level are averaged over about 0.1 eV, so beside a steep edge they take in its tail.", "The rest of the states lies in shells that aren't named, such as most elements' outer s, or in no orbital, as between the atoms. Most metals' empty p shells aren't projected on, so their neighbours' counts and shares take in part of that weight.", "These states are calculated without spin–orbit coupling, which would split W 5d.", "The remaining notes are on the crystal's structure and ground state.", "r²SCAN puts the magnetic metals Cr, Fe and Co too low in energy beside many of their compounds, so one that has been made can seem unstable, most of all where that element is among its competing phases.", "r²SCAN can give a metal moments that are too large, or that the real one lacks, and can choose the wrong order."], "structure": {"origin_choice": 2, "cell": {"a": 10.887}, "sites": [["W", "48f", 0.4278, 0.125, 0.125], ["Co", "16c", 0, 0, 0], ["Co", "32e", 0.2051, 0.2051, 0.2051], ["C", "8b", 0.375, 0.375, 0.375]], "relaxed_in": "r²SCAN", "starting_structure": "a calculated one from the Open Quantum Materials Database"}, "values": {"filled_shells": {"W 5d": {"electrons_per_atom": 5.0, "centre_eV": -3.15, "lower_mark_eV": -6.1, "upper_mark_eV": -0.7}, "Co 3d": {"electrons_per_atom": 7.7, "centre_eV": -2.85, "lower_mark_eV": -4.9, "upper_mark_eV": -0.7}, "C 2p": {"electrons_per_atom": 3.3, "centre_eV": -5.54, "lower_mark_eV": -7.4, "upper_mark_eV": -2.7}}, "states_at_the_fermi_level_per_eV_per_atom": 0.73, "mean_states_per_eV_per_atom_in_ranges_from_the_fermi_level": {"−1.5 to 0 eV": 0.88, "−0.3 to 0 eV": 0.88, "0 to 0.3 eV": 0.78, "0 to 1.5 eV": 0.81}, "shares_at_the_fermi_level_percent": {"Co 3d": 54, "W 5d": 38, "C 2p": 1, "the rest": 7}, "states_at_the_fermi_level_per_eV_per_atom_of_its_element": {"W 5d": 0.6, "Co 3d": 0.86, "C 2p": 0.065}}, "ground_state": {"method": "r²SCAN", "program": "our DFT code", "energy_above_hull_meV_per_atom": 40, "magnetic_order": "ferromagnetic"}, "notes_on_the_results": {"notes": ["Within 1.5 eV of the Fermi level the density of states, per eV and atom and averaged over about 0.1 eV, is highest (1.11) at −1.00 eV. Within 1.5 eV of the Fermi level it is lowest (0.57) at −1.30 eV."]}, "run_times": {"this_property": ["Our DFT code, r²SCAN single point with density of states (26 atoms, 6×6×6 k-mesh, 11×11×11 k-mesh for the density of states, spin-polarised): 85 s on 16 vCPUs (AMD EPYC)."]}}